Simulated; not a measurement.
{"formula": "C17H15N2O2", "space_group": "Cc", "property": "Bader charges", "method": {"name": "r²SCAN+rVV10, with Bader's analysis of the density", "program": "our DFT code", "known_error": "In our tests on over 100 crystals, our DFT code's and VASP's mean charges of an element differed by 0.01 e in the median, and by about 0.3 e at most, in perchlorates, where our DFT code's match a calculation with all the electrons."}, "notes": ["Sites are numbered by element in the order of the structure's list, and are given only where an element's atoms differ by 0.05 e or more.", "A Bader charge is not an oxidation state: in a salt it's usually smaller, and in an alloy it also counts how the atoms share the space.", "Our own script averages the atoms' charges, and gives any maximum of the density on a bond between two like atoms of a non-metal or metalloid to those atoms.", "The remaining notes are on the crystal's structure and ground state.", "r²SCAN+rVV10 can choose the wrong magnetic order, or give one to a crystal that really has none."], "caution": "The crystal's structure or ground state is in some doubt; see the notes after the results.", "values": {"mean_charges_e": {"C": 0.14, "H": 0.08, "O": -0.85, "N": -0.97}, "charges_of_unlike_sites_e": {"C1": 0.32, "C2": 0.31, "C3": -0.03, "C4": -0.04, "C5": 0.45, "C6": 0.5, "C7": -0.03, "C8": -0.02, "C9": -0.01, "C10": 0.0, "C11": 0.33, "C12": 0.35, "C13": 0.0, "C14": -0.01, "C15": -0.01, "C16": -0.02, "C17": 0.35, "H1": 0.11, "H2": 0.07, "H3": 0.06, "H4": 0.07, "H5": 0.04, "H6": 0.03, "H7": 0.06, "H8": 0.08, "H9": 0.1, "H10": 0.1, "H11": 0.1, "H12": 0.1, "H13": 0.08, "H14": 0.07, "H15": 0.09, "O1": -1.16, "O2": -0.55, "N1": -0.56, "N2": -1.37}, "mean_basin_volumes_Å3": {"C": 10.4, "H": 5.9, "O": 15.3, "N": 10.2}}, "structure": {"cell": {"a": 29.667, "b": 7.016, "c": 6.094, "beta": 90.49}, "sites": [["C", "4a", 0, 0.1505, 0], ["C", "4a", 0.0294, 0.3355, 0.2648], ["C", "4a", 0.0447, 0.176, 0.9528], ["C", "4a", 0.0633, 0.294, 0.12], ["C", "4a", 0.1403, 0.1706, 0.5625], ["C", "4a", 0.1941, 0.2541, 0.8371], ["C", "4a", 0.2027, 0.3405, 0.0402], ["C", "4a", 0.2292, 0.1669, 0.7234], ["C", "4a", 0.2456, 0.3384, 0.1301], ["C", "4a", 0.2724, 0.1678, 0.8121], ["C", "4a", 0.2809, 0.2532, 0.0152], ["C", "4a", 0.3646, 0.2424, 1.0023], ["C", "4a", 0.3685, 0.3158, 0.7901], ["C", "4a", 0.403, 0.1737, 0.111], ["C", "4a", 0.4099, 0.318, 0.688], ["C", "4a", 0.4445, 0.1774, 1.009], ["C", "4a", 0.4483, 0.2485, 0.7954], ["H", "4a", 0.0299, 0.4229, 0.41], ["H", "4a", 0.0616, 0.115, 0.8136], ["H", "4a", 0.0974, 0.3462, 0.1305], ["H", "4a", 0.1051, 0.2016, 0.5274], ["H", "4a", 0.1451, 0.0165, 0.5777], ["H", "4a", 0.1613, 0.2244, 0.4292], ["H", "4a", 0.1753, 0.4113, 0.1237], ["H", "4a", 0.2236, 0.0981, 0.5666], ["H", "4a", 0.2525, 0.4024, 0.2884], ["H", "4a", 0.2992, 0.0985, 0.7234], ["H", "4a", 0.3396, 0.3734, 0.7037], ["H", "4a", 0.3998, 0.1188, 0.276], ["H", "4a", 0.4115, 0.3744, 0.5231], ["H", "4a", 0.4739, 0.127, 0.0978], ["H", "4a", 0.4744, 0.4297, 0.4149], ["O", "4a", 0.1509, 0.2645, 0.7639], ["O", "4a", 0.3254, 0.2475, 0.3288], ["N", "4a", 0.3238, 0.2468, 0.118], ["N", "4a", 0.4905, 0.2526, 0.6913]], "relaxed_in": "r²SCAN+rVV10", "starting_structure": "a measured one from the Crystallography Open Database"}, "ground_state": {"method": "r²SCAN+rVV10", "program": "our DFT code", "energy_above_hull_meV_per_atom": 271, "magnetic_order": "ferromagnetic", "kind_of_order_is_decided_in_this_method": false}, "notes_on_the_results": {"notes": ["The remaining notes are on the crystal's structure and ground state.", "Its volume ends 7% smaller than in the measured structure from which it began. The calculation leaves out thermal and zero-point expansion.", "The magnetic order is undecided, since the lowest states are too close to rank with confidence.", "The gap depends on the order: in r²SCAN+rVV10 and on the same k-points, another state, with opposed spins and no net moment, has a gap that is 0.07 eV wider.", "Where a spin is spread over several atoms, as here, the gap in r²SCAN+rVV10 was typically about half of HSE06's in our tests."]}, "run_times": {"this_property": ["Our DFT code, r²SCAN+rVV10 single point with Bader charges (72 atoms, 60 k-points, spin-polarised): 3.6 min on 16 vCPUs (Intel Xeon)."]}}